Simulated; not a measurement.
{"formula": "LaPt3P", "space_group": "I4mm", "property": "band gap", "method": {"name": "HSE06, without phonons or spin–orbit coupling, but for the values that name the coupling", "program": "dft", "known_error": "In our tests HSE06 closed several narrow gaps, of up to 0.3 eV, and an optical one of 0.75 eV. A zero can also be false where the real crystal has a lower symmetry."}, "structure": {"cell": {"a": 4.082, "c": 11.003}, "sites": [["La", "2a", 0, 0, 0], ["Pt", "2a", 0, 0, 0.4205], ["Pt", "4b", 0, 0.5, 0.2407], ["P", "2a", 0, 0, 0.6294]], "relaxed_in": "r²SCAN", "starting_structure": "a calculated one from the Alexandria database"}, "values": {"band_gap_eV": 0.0, "band_gap_with_spin_orbit_eV": 0.0}, "measured": ["Measured on LaPt3P (antiperovskite-based tetragonal, P4/nmm): band gap 0 eV (a metal, no gap)."], "ground_state": {"method": "r²SCAN", "program": "dft", "energy_above_hull_meV_per_atom": 33, "band_gap_eV": 0.0, "band_gap_with_spin_orbit_eV": 0.0, "magnetic_order": "none"}, "notes_on_the_results": {"notes": ["When HSE06 is made self-consistent with spin–orbit coupling, there is still no gap.", "The remaining notes are on the crystal's structure and ground state.", "The crystal lies 33 meV per atom above another structure of this formula, one from our own calculations in space group P4/nmm."]}, "run_times": {"this_property": ["HSE06 single point with band energies (5 atoms, 147 k-points, bands at 8 k-points): 2.3 min on 16 vCPUs (Intel Xeon).", "r²SCAN+SOC single point with band energies (5 atoms, 288 k-points, with a search for the band edges over many further k-points): 12 s on 16 vCPUs (AMD EPYC).", "HSE06+SOC single point with band energies (5 atoms, 147 k-points, bands at 4 k-points): 6.1 min on 16 vCPUs (Intel Xeon).", "Together these used 2.3 vCPU-hours."]}}